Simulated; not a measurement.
{"formula": "ZnNi2IrO6", "space_group": "R3", "property": "band gap", "method": {"name": "HSE06, without phonons or spin–orbit coupling", "program": "dft", "known_error": "In our tests on 44 magnetic insulators of 3d metals, HSE06 missed the measured gap, mostly an edge of absorption, by 0.7 eV on average, and was usually too wide."}, "notes": ["The least direct gap is taken within one spin.", "HSE06's band edges were sought on its k-mesh, at points where the ground state's bands lie at or near their edges, and where its own levels pointed to a narrower gap. So a place that symmetry doesn't fix is usually taken from those bands, and is only rough.", "Spin–orbit coupling, which is left out, may change this gap.", "An atomic sphere holds only a third to three quarters of a 4d or 5d ion's spin.", "Coordinates of k are in the reciprocal axes of the conventional cell.", "The remaining notes are on the crystal's structure and ground state.", "The magnetic orders were compared without spin–orbit coupling, which is strong on Ir, and can change which is lowest.", "r²SCAN+U can choose the wrong magnetic order, or give one to a crystal that really has none."], "caution": "Some of these results are doubtful; see the notes after them.", "structure": {"cell": {"a": 5.088, "c": 13.686}, "sites": [["Zn", "3a", 0, 0, 0], ["Ni", "3a", 0, 0, 0.211], ["Ni", "3a", 0, 0, 0.7186], ["Ir", "3a", 0, 0, 0.5181], ["O", "9b", 0.0068, 0.3568, 0.7834], ["O", "9b", 0.0413, 0.6736, 0.2787]], "relaxed_in": "r²SCAN+U (U = 2.4 eV on Ni)", "starting_structure": "a calculated one from the Alexandria database"}, "values": {"band_gap_eV": 0.82, "gap_type": "indirect", "valence_top_at": "near k = (0, 0, 0.14)", "conduction_bottom_at": "zone-boundary point k = (0.5, 0, 0.5)", "least_direct_gap_eV": 1.08, "least_direct_gap_at": "near k = (0, 0, 0.18)", "band_gap_with_spin_orbit_eV": null, "sizes_of_the_largest_moments_within_atomic_spheres_μB": {"Ni": 1.63, "Ir": 1.1, "O": 0.19}}, "ground_state": {"method": "r²SCAN+U", "program": "dft", "energy_above_hull_meV_per_atom": 50, "band_gap_eV": 0.3, "band_gap_with_spin_orbit_eV": 0.21, "magnetic_order": "ferrimagnetic"}, "notes_on_the_results": {"notes": ["Both edges belong to the majority spin.", "HSE06 can hold up moments and open a false gap in a compound of a 4d or 5d metal that is really a metal, as many ruthenates and molybdates are.", "HSE06 with spin–orbit coupling isn't set up here for magnets. The change that the coupling makes in r²SCAN+U would leave a gap of 0.74 eV, but what it does to this partly filled shell there needn't hold in HSE06."]}, "run_times": {"this_property": ["HSE06 single point with band energies, 4 runs (10 atoms, 4×4×4 k-mesh, spin-polarised): from 35 s to 38 s (both of those: bands at 5 k-points) on 16 vCPUs (AMD EPYC), summing to 2.4 min.", "PBEsol+U single point, 5 runs (10 atoms, 3×3×3 k-mesh, spin-polarised): 6 to 11 s each on 4 vCPUs, summing to 41 s.", "PBEsol+U search for the lowest filling of the orbitals (10 atoms, 3×3×3 k-mesh, spin-polarised, light settings): 10 s on 4 vCPUs (AMD EPYC).", "Together these used 42 vCPU-minutes."]}}